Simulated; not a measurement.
{"formula": "Y3CoCu", "space_group": "C2/m", "property": "magnetic moments under pressure", "method": {"name": "r²SCAN, from cells of slightly less and more volume with the shape and atoms relaxed, at 0 K", "program": "dft", "known_error": "In our tests of r²SCAN on three strongly magnetic metals, the net moment's fall with pressure was within 12% of the measured one in two of them, but three times too small in YFe₂, and in 29 crystals whose d ln m/d ln V was 1 or more, another meta-GGA found no magnetic order in half, and typically differed by a factor of two in the rest."}, "notes": ["The remaining notes are on the crystal's structure and ground state.", "r²SCAN puts the magnetic metals Cr, Fe and Co too low in energy beside many of their compounds, so one that has been made can seem unstable, most of all where that element is among its competing phases.", "r²SCAN can give a metal moments that are too large, or that the real one lacks, and can choose the wrong order."], "values": {"log_moment_slope_with_log_volume": 2.75, "hydrostatic_bulk_modulus_GPa": 47.2}, "structure": {"cell": {"a": 10.538, "b": 6.329, "c": 7.663, "beta": 111.27}, "sites": [["Y", "4i", 0.0048, 0, 0.2376], ["Y", "4i", 0.3084, 0, 0.6606], ["Y", "4i", 0.309, 0, 0.1504], ["Co", "4g", 0, 0.3272, 0], ["Cu", "4h", 0, 0.3081, 0.5]], "relaxed_in": "r²SCAN", "starting_structure": "a calculated one from the Alexandria database"}, "ground_state": {"method": "r²SCAN", "program": "dft", "energy_above_hull_meV_per_atom": 84, "magnetic_order": "antiferromagnetic"}, "notes_on_the_results": {"notes": ["With 2% less and more volume (steps of 0.02 in ln V), and the shape and atoms relaxed, in the same magnetic order, the pressure changes by +0.97 and −0.92 GPa, which is a bulk modulus of 47.2 GPa. Each 1% of volume changes a by 0.44%, b by 0.44% and c by 0.04%, and the angles too.", "The integral of the spin density's size, which is 0.54 μB per atom, changes by −5.97% when squeezed and by +5.02% when stretched, so d ln m/d ln V is 2.75."]}, "run_times": {"this_property": ["r²SCAN relaxation in a fixed cell, 9 runs (20 atoms, 192 k-points, spin-polarised): from 2.7 min to 5.5 min (both of those: 3 steps) on 16 vCPUs (Intel Xeon), summing to 35 min."]}}